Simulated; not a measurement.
{"material": "amorphous Al₀.₈B₀.₂O₁.₅ on monolayer MoS₂", "family": "amorphous insulators on monolayer channels", "design": {"channel": "MoS2", "host": "Al", "guest": "B", "share": 0.2, "nitrogen": 0}, "what": "one periodic stack of amorphous Al₀.₈B₀.₂O₁.₅ and monolayer MoS₂, with two interfaces", "formula": "Al45Mo12B11H8O88S24", "method": "A stack is periodic, with one perfect trigonal prismatic sheet of 12 formula units between the two faces of a film of the insulator. The film was melted and quenched alone by the learned potential PET-MAD, with every mass set to 25 u, and four hydrogens on each face, which extra anions balance (two H₂O in an oxide). Restraints kept it within 21 Å, the anions apart, and each hydrogen on an anion near its face. That potential, with D3's dispersion, laid the sheet on the film and set the stack's height. Then r²SCAN+rVV10 relaxed its atoms for up to about eight steps at Γ, and r²SCAN at one other k-point lined up the sheet and the film's middle by the potentials at their atoms. The insulator's edges are medians over 6 cells of the glass alone, which PET-MAD quenched and r²SCAN relaxed. They are from PBE0 with 1/ε∞ of exact exchange, in one snapshot of PET-MAD's zero-point and 300 K vibrations. The sheet is cut from the 2H crystal, as r²SCAN+rVV10 relaxes that. Its edges are the free sheet's in HSE06, each moved as spin–orbit coupling moves r²SCAN's. The code is our DFT code, but for the crystal, the spin–orbit shifts and the glass's ε∞, which are VASP's.", "check_against_measurements": {"summary": "This method failed its check, against 20 barriers for holes by photoemission on MoS₂ and WS₂ of one or more layers. A change of insulator was 1.31 eV off (root mean square), where 0.5 was allowed and predicting no change gives 1.28. The values were 1.0 eV off, and the worst, one each of TiO₂ and ZnO, 2.5 eV. Three changes of channel on silica were 0.95 eV off, against 0.57. Six conduction edges by internal photoemission were from 0.4 eV too low to 1.4 eV too high. These figures are from before hydrogen was tethered to the anions in the melt. The channel's gap, which the barrier for electrons subtracts, is unchecked, as are the density, the permittivity and the bonds.", "properties": {}}, "caveats": ["The barriers rest on the dipoles of the film's faces, which the potential and the assumed amount of hydrogen set, and the standard errors leave that out. The potential feels no long-range field, and nothing keeps a film unpolarised. So a stack's barriers are for the film's middle, between faces whose own can differ by 2 eV. An insulator that is grown on a sheet may meet it quite differently, and its screening of the sheet's gap isn't included.", "A stack has a gap if r²SCAN gives it over 0.3 eV at its one k-point. The others are averaged in, and the mean is unsound if they are the majority.", "By our own rule, a cell is partly crystallised if its cations' strongest Bragg peak is over half a perfect crystal's. Glassy ones have 0.15 to 0.4 of it, and some lie between.", "The hybrid's gaps of these glasses can miss those of real films by about 2 eV either way. Silica's is 9.9 eV against a measured 8.9 (Afanas'ev and Stesmans, 2000).", "The quick quench leaves defects in some films, such as molecules of water, or silicon with under four anions."], "against_photoemission": "This very pair wasn't compared. In the check's Al₂O₃ on monolayer MoS₂, the insulator's conduction edge over the channel's valence edge is 0.31 eV above one group's measured value, and the barrier for holes is 0.61 eV below one group's measured value. In the check's Al₂O₃ on multilayer MoS₂, the barrier for holes is within 0.1 eV of the median of 2 series of measurements (whose values span 0.0 eV). This design may miss by another amount.", "this_stack": {"electron_barrier_ev": 2.263, "hole_barrier_ev": 3.331, "r2scan_gap_at_one_k_point_ev": 2.129}, "mean_of_all_stacks": {"electron_barrier_ev": 2.609, "hole_barrier_ev": 2.985, "percent_with_a_gap": 100.0}, "partly_crystallised": false, "strongest_bragg_peak_of_the_cations": 0.148, "closest_pair_across_without_hydrogen": {"atoms": "S–B", "angstrom": 2.99}, "hydrogens_on_no_anion": 0, "oxygens_with_two_or_more_hydrogens": 1, "quench_ps": 14.4, "structure_from_learned_potential": {"lattice_angstrom": [[11.0, 0.0, 0.0], [-5.5, 9.526, 0.0], [0.0, 0.0, 27.269]], "sites_fractional": [["Mo", 0.176, 0.6825, 0.0543], ["S", 0.8433, 0.35, 0.9974], ["S", 0.8444, 0.3503, 0.1115], ["Mo", 0.3438, 0.0193, 0.0551], ["S", 0.0098, 0.6831, 0.9974], ["S", 0.0099, 0.6833, 0.1114], ["Mo", 0.1777, 0.1837, 0.054], ["S", 0.8438, 0.8491, 0.9972], ["S", 0.8437, 0.8499, 0.1113], ["Mo", 0.3444, 0.5168, 0.0539], ["S", 0.011, 0.1834, 0.9969], ["S", 0.0116, 0.1836, 0.1109], ["Mo", 0.5119, 0.8494, 0.0543], ["S", 0.1776, 0.5171, 0.997], ["S", 0.1781, 0.517, 0.1107], ["Mo", 0.5105, 0.3503, 0.0545], ["S", 0.1773, 0.0166, 0.9975], ["S", 0.1759, 0.0176, 0.1116], ["Mo", 0.6769, 0.6827, 0.0543], ["S", 0.3447, 0.3503, 0.9971], ["S", 0.3434, 0.3505, 0.1112], ["Mo", 0.8444, 0.0163, 0.054], ["S", 0.5108, 0.6831, 0.9971], ["S", 0.5103, 0.6825, 0.1113], ["Mo", 0.6769, 0.183, 0.0546], ["S", 0.344, 0.8527, 0.9992], ["S", 0.3445, 0.8506, 0.1108], ["Mo", 0.8432, 0.5165, 0.0545], ["S", 0.5103, 0.1838, 0.9976], ["S", 0.5113, 0.185, 0.1119], ["Mo", 0.0102, 0.8499, 0.0544], ["S", 0.677, 0.5163, 0.9975], ["S", 0.677, 0.517, 0.1115], ["Mo", 0.0109, 0.3499, 0.054], ["S", 0.6772, 0.0167, 0.9972], ["S", 0.678, 0.0162, 0.1112], ["B", 0.9811, 0.8217, 0.7153], ["B", 0.5772, 0.6969, 0.6353], ["Al", 0.2255, 0.8467, 0.6805], ["Al", 0.4984, 0.4817, 0.4675], ["O", 0.1141, 0.3178, 0.3986], ["O", 0.3884, 0.6183, 0.3718], ["O", 0.9336, 0.6913, 0.7395], ["O", 0.5449, 0.9081, 0.7112], ["Al", 0.3085, 0.8384, 0.2717], ["B", 0.3117, 0.741, 0.4547], ["Al", 0.1999, 0.6063, 0.6146], ["Al", 0.186, 0.3875, 0.7203], ["O", 0.4835, 0.9892, 0.8926], ["O", 0.3284, 0.2731, 0.8179], ["Al", 0.4794, 0.1623, 0.2848], ["O", 0.448, 0.7989, 0.4651], ["O", 0.2331, 0.1097, 0.3797], ["O", 0.0712, 0.2267, 0.6794], ["O", 0.1228, 0.8929, 0.5667], ["O", 0.3839, 0.2304, 0.2584], ["O", 0.631, 0.7152, 0.6847], ["O", 0.6868, 0.1145, 0.2227], ["B", 0.3161, 0.2971, 0.2661], ["Al", 0.8127, 0.9985, 0.3996], ["B", 0.3061, 0.4967, 0.5356], ["Al", 0.6614, 0.4813, 0.3316], ["B", 0.3797, 0.1494, 0.4748], ["Al", 0.8359, 0.4847, 0.6155], ["Al", 0.0372, 0.5928, 0.7609], ["O", 0.9293, 0.9083, 0.7284], ["O", 0.8123, 0.0527, 0.7148], ["O", 0.2374, 0.8044, 0.4453], ["O", 0.7245, 0.1093, 0.5287], ["O", 0.4353, 0.5662, 0.5102], ["O", 0.9961, 0.0602, 0.5201], ["B", 0.9784, 0.3419, 0.2261], ["Al", 0.9929, 0.7449, 0.3208], ["Al", 0.7995, 0.4194, 0.4103], ["Al", 0.7254, 0.2819, 0.7869], ["O", 0.1262, 0.653, 0.8194], ["O", 0.866, 0.3594, 0.3567], ["O", 0.6111, 0.4853, 0.7558], ["O", 0.968, 0.5474, 0.4295], ["O", 0.4612, 0.1898, 0.5144], ["O", 0.3889, 0.999, 0.6838], ["Al", 0.6782, 0.6127, 0.5576], ["O", 0.9035, 0.3955, 0.2464], ["O", 0.8467, 0.5757, 0.3126], ["Al", 0.8587, 0.8961, 0.4925], ["O", 0.9972, 0.0399, 0.4149], ["O", 0.6698, 0.4533, 0.3935], ["O", 0.7373, 0.3217, 0.4666], ["O", 0.7372, 0.9068, 0.4543], ["O", 0.1427, 0.7904, 0.2908], ["O", 0.5275, 0.5418, 0.8423], ["O", 0.2023, 0.7458, 0.7346], ["Al", 0.5459, 0.0933, 0.8411], ["O", 0.6412, 0.331, 0.2968], ["Al", 0.0594, 0.9624, 0.3721], ["O", 0.8923, 0.1044, 0.3397], ["O", 0.3845, 0.4529, 0.2545], ["O", 0.6405, 0.0667, 0.631], ["O", 0.5647, 0.8269, 0.8729], ["O", 0.1211, 0.2184, 0.7624], ["O", 0.1203, 0.4334, 0.2183], ["O", 0.4368, 0.0056, 0.2559], ["B", 0.3692, 0.1221, 0.3837], ["Al", 0.7726, 0.5261, 0.7287], ["Al", 0.8344, 0.9494, 0.3052], ["O", 0.3413, 0.373, 0.4335], ["O", 0.0771, 0.8613, 0.6791], ["O", 0.6214, 0.7481, 0.773], ["O", 0.5316, 0.783, 0.6203], ["Al", 0.0511, 0.7357, 0.4468], ["O", 0.6447, 0.1901, 0.7301], ["Al", 0.2933, 0.7827, 0.7922], ["O", 0.3647, 0.4813, 0.7259], ["B", 0.3204, 0.6389, 0.3305], ["O", 0.1629, 0.4758, 0.6582], ["O", 0.7126, 0.1434, 0.8198], ["O", 0.822, 0.1571, 0.4198], ["B", 0.7943, 0.0903, 0.2306], ["O", 0.4328, 0.1103, 0.3455], ["Al", 0.8268, 0.4061, 0.2977], ["Al", 0.4838, 0.8993, 0.6469], ["O", 0.9543, 0.2364, 0.5851], ["O", 0.271, 0.7226, 0.2161], ["Al", 0.9918, 0.091, 0.7232], ["O", 0.7796, 0.9679, 0.2489], ["O", 0.737, 0.3379, 0.5728], ["O", 0.8359, 0.6231, 0.5754], ["O", 0.986, 0.3307, 0.4924], ["O", 0.8517, 0.4497, 0.7666], ["O", 0.3342, 0.7422, 0.9004], ["O", 0.1069, 0.4645, 0.7598], ["O", 0.5783, 0.2733, 0.8215], ["Al", 0.1124, 0.9853, 0.5188], ["O", 0.2533, 0.5686, 0.5591], ["Al", 0.2096, 0.4235, 0.2685], ["Al", 0.18, 0.198, 0.4245], ["O", 0.1855, 0.257, 0.2826], ["O", 0.9602, 0.8954, 0.3168], ["Al", 0.0553, 0.5119, 0.4793], ["Al", 0.0203, 0.7114, 0.5643], ["Al", 0.7625, 0.188, 0.5865], ["Al", 0.4901, 0.0254, 0.7351], ["Al", 0.5277, 0.6951, 0.8302], ["Al", 0.269, 0.4792, 0.411], ["O", 0.855, 0.3003, 0.6538], ["O", 0.3832, 0.7628, 0.3095], ["Al", 0.7365, 0.1489, 0.6862], ["Al", 0.0187, 0.3162, 0.6414], ["O", 0.1848, 0.4142, 0.8622], ["O", 0.2278, 0.5806, 0.452], ["O", 0.7603, 0.4917, 0.6684], ["O", 0.0306, 0.7946, 0.386], ["Al", 0.6824, 0.8695, 0.7246], ["Al", 0.0465, 0.2411, 0.5332], ["O", 0.614, 0.4716, 0.5113], ["Al", 0.577, 0.6808, 0.3692], ["O", 0.0501, 0.6474, 0.5097], ["Al", 0.6375, 0.3226, 0.5186], ["O", 0.4161, 0.9682, 0.7941], ["O", 0.5786, 0.5754, 0.3221], ["Al", 0.5095, 0.3931, 0.8134], ["O", 0.1997, 0.519, 0.3176], ["Al", 0.576, 0.756, 0.4806], ["O", 0.2278, 0.352, 0.5314], ["O", 0.7098, 0.7636, 0.5244], ["Al", 0.8014, 0.2062, 0.4782], ["O", 0.5771, 0.5946, 0.608], ["O", 0.9851, 0.841, 0.4803], ["Al", 0.5381, 0.5886, 0.7344], ["Al", 0.9438, 0.2579, 0.3723], ["O", 0.4316, 0.1522, 0.4292], ["O", 0.0285, 0.5878, 0.6068], ["O", 0.712, 0.8547, 0.3566], ["Al", 0.192, 0.5281, 0.8183], ["B", 0.4672, 0.8569, 0.8898], ["O", 0.5789, 0.6385, 0.4324], ["O", 0.2361, 0.1138, 0.4777], ["O", 0.9282, 0.2011, 0.2199], ["O", 0.2949, 0.7814, 0.6347], ["O", 0.3638, 0.6721, 0.8052], ["H", 0.5907, 0.0433, 0.2329], ["H", 0.1993, 0.6212, 0.2149], ["H", 0.4686, 0.5105, 0.2758], ["H", 0.2949, 0.7596, 0.1828], ["H", 0.1951, 0.2209, 0.7849], ["H", 0.27, 0.7721, 0.9111], ["H", 0.2326, 0.4569, 0.8923], ["H", 0.2889, 0.3176, 0.8383]]}, "structure_after_r2scan": {"lattice_angstrom": [[11.0, 0.0, 0.0], [-5.5, 9.526, 0.0], [0.0, 0.0, 27.269]], "sites_fractional": [["Mo", 0.2395, 0.692, 0.0517], ["S", 0.9069, 0.3595, 0.994], ["S", 0.9062, 0.359, 0.1084], ["Mo", 0.4075, 0.0277, 0.0516], ["S", 0.0739, 0.693, 0.9941], ["S", 0.0728, 0.6925, 0.1088], ["Mo", 0.2406, 0.1936, 0.051], ["S", 0.9078, 0.8596, 0.9938], ["S", 0.9076, 0.8607, 0.1084], ["Mo", 0.4076, 0.5269, 0.0512], ["S", 0.0746, 0.1942, 0.9936], ["S", 0.0741, 0.1932, 0.1084], ["Mo", 0.5752, 0.8594, 0.0513], ["S", 0.2404, 0.5267, 0.9939], ["S", 0.2407, 0.5257, 0.1086], ["Mo", 0.574, 0.3601, 0.0513], ["S", 0.2411, 0.0266, 0.9939], ["S", 0.2405, 0.0274, 0.1087], ["Mo", 0.7408, 0.6933, 0.0512], ["S", 0.4075, 0.3604, 0.9938], ["S", 0.407, 0.36, 0.1085], ["Mo", 0.908, 0.0269, 0.0507], ["S", 0.5744, 0.693, 0.9938], ["S", 0.5745, 0.6929, 0.1087], ["Mo", 0.74, 0.1924, 0.0512], ["S", 0.4063, 0.8587, 0.9956], ["S", 0.4082, 0.8602, 0.1085], ["Mo", 0.9068, 0.5261, 0.0513], ["S", 0.5736, 0.1937, 0.9941], ["S", 0.5743, 0.1941, 0.1087], ["Mo", 0.0743, 0.8601, 0.0514], ["S", 0.7405, 0.5265, 0.9939], ["S", 0.7404, 0.5267, 0.1086], ["Mo", 0.0738, 0.3596, 0.0513], ["S", 0.7405, 0.0261, 0.9935], ["S", 0.7422, 0.0259, 0.1077], ["B", 0.9646, 0.8183, 0.7209], ["B", 0.5626, 0.6904, 0.6377], ["Al", 0.216, 0.8414, 0.6925], ["Al", 0.4772, 0.4818, 0.4685], ["O", 0.0969, 0.3186, 0.3969], ["O", 0.3645, 0.6101, 0.3677], ["O", 0.9175, 0.6891, 0.7437], ["O", 0.5481, 0.9049, 0.7146], ["Al", 0.3015, 0.8548, 0.2735], ["B", 0.2937, 0.7422, 0.4534], ["Al", 0.1825, 0.6048, 0.6173], ["Al", 0.1766, 0.3819, 0.7176], ["O", 0.5147, 0.0079, 0.8994], ["O", 0.3251, 0.2622, 0.8169], ["Al", 0.4633, 0.1699, 0.2885], ["O", 0.4297, 0.799, 0.464], ["O", 0.2186, 0.1087, 0.3799], ["O", 0.0594, 0.2207, 0.6775], ["O", 0.1021, 0.8933, 0.567], ["O", 0.3574, 0.238, 0.2733], ["O", 0.6239, 0.7089, 0.6861], ["O", 0.6522, 0.078, 0.2063], ["B", 0.2877, 0.3048, 0.2736], ["Al", 0.7932, 0.9969, 0.3995], ["B", 0.2891, 0.5006, 0.5367], ["Al", 0.6514, 0.4873, 0.3288], ["B", 0.3612, 0.1499, 0.4763], ["Al", 0.8196, 0.4876, 0.6152], ["Al", 0.0305, 0.5824, 0.7659], ["O", 0.8985, 0.8981, 0.729], ["O", 0.8058, 0.0539, 0.7163], ["O", 0.2196, 0.8057, 0.4437], ["O", 0.7039, 0.1122, 0.5299], ["O", 0.4177, 0.5691, 0.5108], ["O", 0.9775, 0.0612, 0.5194], ["B", 0.9517, 0.3077, 0.2237], ["Al", 0.9798, 0.7468, 0.3193], ["Al", 0.7797, 0.4204, 0.4115], ["Al", 0.7237, 0.2788, 0.7876], ["O", 0.1044, 0.6182, 0.8261], ["O", 0.8471, 0.3595, 0.36], ["O", 0.6, 0.4785, 0.7572], ["O", 0.9471, 0.5497, 0.4308], ["O", 0.4413, 0.1881, 0.5164], ["O", 0.3824, 0.988, 0.6928], ["Al", 0.6612, 0.612, 0.5574], ["O", 0.8844, 0.3418, 0.2586], ["O", 0.8379, 0.5749, 0.3092], ["Al", 0.8402, 0.8959, 0.4927], ["O", 0.9811, 0.0407, 0.4134], ["O", 0.657, 0.4597, 0.391], ["O", 0.7162, 0.3213, 0.4673], ["O", 0.719, 0.9051, 0.4541], ["O", 0.1319, 0.8005, 0.2892], ["O", 0.5222, 0.5317, 0.8459], ["O", 0.1931, 0.7456, 0.7479], ["Al", 0.556, 0.1007, 0.8451], ["O", 0.6288, 0.3334, 0.2958], ["Al", 0.0431, 0.9628, 0.371], ["O", 0.8676, 0.1008, 0.3398], ["O", 0.3572, 0.4556, 0.2566], ["O", 0.6198, 0.0571, 0.6324], ["O", 0.5466, 0.8114, 0.8767], ["O", 0.117, 0.2109, 0.7601], ["O", 0.0871, 0.4092, 0.212], ["O", 0.427, 0.0213, 0.2557], ["B", 0.3543, 0.1202, 0.3853], ["Al", 0.7636, 0.5234, 0.7305], ["Al", 0.8122, 0.9463, 0.3053], ["O", 0.3221, 0.3728, 0.4337], ["O", 0.0767, 0.8727, 0.6909], ["O", 0.6089, 0.7388, 0.7754], ["O", 0.5097, 0.772, 0.6249], ["Al", 0.0337, 0.7378, 0.4464], ["O", 0.6337, 0.1803, 0.7338], ["Al", 0.2806, 0.7683, 0.81], ["O", 0.3551, 0.4768, 0.7235], ["B", 0.3038, 0.6488, 0.3281], ["O", 0.1435, 0.469, 0.6586], ["O", 0.7202, 0.1476, 0.8222], ["O", 0.8065, 0.1563, 0.4212], ["B", 0.7623, 0.065, 0.222], ["O", 0.4212, 0.1058, 0.3482], ["Al", 0.8134, 0.4001, 0.2997], ["Al", 0.4675, 0.8909, 0.6529], ["O", 0.9358, 0.2342, 0.5848], ["O", 0.2748, 0.7486, 0.2151], ["Al", 0.9818, 0.088, 0.7222], ["O", 0.7511, 0.9553, 0.249], ["O", 0.7178, 0.3374, 0.5746], ["O", 0.82, 0.6233, 0.5747], ["O", 0.967, 0.3329, 0.4925], ["O", 0.8451, 0.4458, 0.7664], ["O", 0.3184, 0.7853, 0.8822], ["O", 0.0957, 0.4522, 0.7589], ["O", 0.5795, 0.2724, 0.8242], ["Al", 0.094, 0.9864, 0.5189], ["O", 0.2398, 0.5739, 0.5613], ["Al", 0.1813, 0.4326, 0.2648], ["Al", 0.1622, 0.1975, 0.4237], ["O", 0.1551, 0.2687, 0.2864], ["O", 0.9418, 0.8949, 0.316], ["Al", 0.0375, 0.514, 0.4792], ["Al", 0.0055, 0.712, 0.5646], ["Al", 0.7426, 0.1854, 0.589], ["Al", 0.4858, 0.0099, 0.7432], ["Al", 0.5151, 0.6806, 0.8329], ["Al", 0.2508, 0.4791, 0.4105], ["O", 0.8334, 0.2872, 0.6544], ["O", 0.3751, 0.7798, 0.3122], ["Al", 0.7175, 0.1358, 0.6878], ["Al", 0.9991, 0.3089, 0.6419], ["O", 0.1585, 0.3739, 0.8591], ["O", 0.2091, 0.5811, 0.4508], ["O", 0.7545, 0.4962, 0.6698], ["O", 0.0147, 0.7948, 0.3846], ["Al", 0.6893, 0.8645, 0.7272], ["Al", 0.0288, 0.243, 0.5329], ["O", 0.594, 0.4697, 0.5113], ["Al", 0.5561, 0.6769, 0.3681], ["O", 0.0384, 0.6519, 0.5099], ["Al", 0.6179, 0.3205, 0.5202], ["O", 0.4189, 0.9588, 0.803], ["O", 0.5648, 0.5782, 0.3198], ["Al", 0.5054, 0.3866, 0.815], ["O", 0.1806, 0.5421, 0.3103], ["Al", 0.5568, 0.7556, 0.4802], ["O", 0.2096, 0.356, 0.5318], ["O", 0.6915, 0.7621, 0.5241], ["Al", 0.7813, 0.2062, 0.4789], ["O", 0.5632, 0.5911, 0.6087], ["O", 0.9678, 0.8427, 0.4794], ["Al", 0.5272, 0.5827, 0.7351], ["Al", 0.9238, 0.2553, 0.3724], ["O", 0.4153, 0.1538, 0.431], ["O", 0.0118, 0.5875, 0.6072], ["O", 0.6924, 0.8513, 0.357], ["Al", 0.1748, 0.4996, 0.8186], ["B", 0.4715, 0.8715, 0.8887], ["O", 0.5542, 0.6357, 0.4317], ["O", 0.2181, 0.1154, 0.478], ["O", 0.8952, 0.1728, 0.2077], ["O", 0.2748, 0.7726, 0.6438], ["O", 0.347, 0.6477, 0.8106], ["H", 0.564, 0.0345, 0.2253], ["H", 0.1856, 0.6663, 0.2068], ["H", 0.446, 0.5162, 0.2752], ["H", 0.323, 0.7947, 0.1846], ["H", 0.1908, 0.2133, 0.7822], ["H", 0.2721, 0.8245, 0.9012], ["H", 0.1788, 0.3942, 0.8933], ["H", 0.2793, 0.2979, 0.8384]]}, "definitions": "The barrier for holes is the channel's valence edge less the insulator's, and that for electrons is the insulator's conduction edge less the channel's. By our own rule, the glass's valence edge passes over one filled level for every 20 anions, which in oxides usually puts it 0.2 to 0.7 eV under the highest, and with nitrogen can put it further. Its conduction edge passes over up to as many empty levels that are spread over fewer than ten atoms.", "run_times": ["r²SCAN and HSE06 on the channel in our DFT code, 2 runs (3 to 12 atoms): 8 to 30 s each on 16 vCPUs (AMD EPYC, Intel Xeon).", "melt, quench and vibrations of the glass with PET-MAD, 6 runs (125 atoms): 2,218 to 2,417 s each on 4 vCPUs (AMD EPYC).", "r²SCAN relaxation of the glass in our DFT code, 6 runs (125 atoms): 104 to 280 s each on 16 vCPUs (AMD EPYC).", "levels of the glass in our DFT code, once with HSE06 and twice with dielectric-dependent PBE0, 6 runs (125 atoms): 142 to 406 s each on 16 vCPUs (AMD EPYC, Intel Xeon).", "melt and quench of the film with PET-MAD, 16 runs (152 atoms): 932 to 2,640 s each on 4 vCPUs (AMD EPYC, Intel Xeon).", "relaxation of the sheet on the film with PET-MAD and D3, 16 runs (188 atoms): 267 to 714 s each on 4 vCPUs (AMD EPYC, Intel Xeon).", "r²SCAN+rVV10 relaxation of the stack in our DFT code, 16 runs (188 atoms): 43 to 129 s each on 16 vCPUs (AMD EPYC, Intel Xeon)."]}